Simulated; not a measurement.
{"formula": "CoMnO3", "space_group": "R-3", "property": "band gap and magnetic moments under pressure", "method": {"name": "r²SCAN+U (U = 2.3 eV on Co and 1.7 eV on Mn), from cells of slightly less and more volume with the shape and atoms relaxed, at 0 K", "program": "dft", "known_error": "In our tests of r²SCAN on nine mostly stiff crystals without moments, the gap's dE/d ln V was on average 1.0 eV from the measured one and its dE/dP 7 meV per GPa, though a soft crystal's error per GPa can be many times that, and those tests say nothing of a magnet's slopes."}, "notes": ["The remaining notes are on the crystal's structure and ground state.", "In our tests on oxides, the gap in r²SCAN with a U missed measured ones by 0.5 eV on average, and was about as often too wide as too narrow.", "r²SCAN+U can choose the wrong magnetic order, or give one to a crystal that really has none."], "values": {"gap_slope_with_pressure_meV_per_GPa": 6.8, "gap_slope_with_log_volume_eV": -1.3, "least_direct_gap_slope_with_log_volume_eV": -1.28, "log_moment_slope_with_log_volume": 0.42, "hydrostatic_bulk_modulus_GPa": 193}, "structure": {"cell": {"a": 4.942, "c": 13.746}, "sites": [["Co", "6c", 0, 0, 0.139], ["Mn", "6c", 0, 0, 0.3421], ["O", "18f", 0.0167, 0.3729, 0.9229]], "relaxed_in": "r²SCAN+U (U = 2.3 eV on Co and 1.7 eV on Mn)", "starting_structure": "a calculated one from the Materials Project"}, "ground_state": {"method": "r²SCAN+U", "program": "dft", "energy_above_hull_meV_per_atom": 0, "band_gap_eV": 1.51, "magnetic_order": "ferrimagnetic"}, "notes_on_the_results": {"notes": ["With 2% less and more volume (steps of 0.02 in ln V), and the shape and atoms relaxed, in the same magnetic order, the pressure changes by +4.04 and −3.66 GPa, which is a bulk modulus of 193 GPa. Each 1% of volume changes a by 0.28% and c by 0.43%.", "The r²SCAN+U gap changes by +28 meV when squeezed and by −24 meV when stretched, so dE/d ln V is −1.30 eV and dE/dP is 6.8 meV per GPa.", "The least direct gap changes by +28 meV when squeezed and by −24 meV when stretched, so its dE/d ln V is −1.28 eV and its dE/dP is 6.6 meV per GPa.", "The integral of the spin density's size, which is 1.20 μB per atom, changes by −0.83% when squeezed and by +0.83% when stretched, so d ln m/d ln V is 0.42."]}, "run_times": {"this_property": ["r²SCAN+U relaxation in a fixed cell, 5 runs (10 atoms, 432 k-points, spin-polarised): from 9 s (1 step) to 17 s (4 steps) on 16 vCPUs (AMD EPYC), summing to 65 s.", "r²SCAN+U single point with band energies, 3 runs (10 atoms, 432 k-points, bands at 47 k-points, spin-polarised): 8 to 9 s each on 16 vCPUs (AMD EPYC), summing to 25 s.", "Together these used 24 vCPU-minutes."]}}